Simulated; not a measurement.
{"formula": "K3B6O10Br", "space_group": "R3m", "property": "an insulator's gap by GW with its levels iterated, and r²SCAN's screening held", "method": {"name": "evGW₀, starting from the crystal as relaxed in r²SCAN", "program": "VASP 6.6.1; our DFT code", "as_run": ["evGW₀, by VASP on top of our DFT code's G₀W₀, on the structure that r²SCAN relaxed in our DFT code, without spin–orbit coupling or phonons. The levels in G are iterated, while the orbitals and the screening stay r²SCAN's."], "by_quantity": ["band gap, least direct gap: evGW₀"], "in_general": "The quasiparticle levels are put back into the Green's function until they reproduce themselves, while the orbitals and the screening stay r²SCAN's. That suits s and p semiconductors, and fails where r²SCAN's bands are poor. Spin–orbit coupling and phonons are left out. On nine simple solids it missed measured gaps, with phonons' effect removed, by 0.1 eV on average and 0.4 at worst. Our DFT code calculates the first step and VASP the further cycles. Our own scripts extrapolate the first step in plane waves and k-points, add the cycles' change, and interpolate onto denser bands."}, "notes": ["evGW₀, by VASP on top of our DFT code's G₀W₀, on the structure that r²SCAN relaxed in our DFT code, without spin–orbit coupling or phonons. The levels in G are iterated, while the orbitals and the screening stay r²SCAN's."], "structure": {"cell": {"a": 10.114, "c": 8.859}, "sites": [["K", "9b", 0.1527, 0.8473, 0], ["B", "9b", 0.1501, 0.8499, 0.5538], ["B", "9b", 0.2461, 0.7539, 0.3359], ["O", "3a", 0, 0, 0.6624], ["O", "9b", 0.2222, 0.7778, 0.4928], ["O", "18c", 0.1002, 0.4328, 0.2572], ["Br", "3a", 0, 0, 0.2205]], "relaxed_in": "r²SCAN", "starting_structure": "a measured one from the Crystallography Open Database"}, "values": {"band_gap_by_evGW₀_in_eV": 8.93, "least_direct_gap_by_evGW₀_in_eV": 8.93}, "notes_on_the_results": {"notes": ["Band gap by evGW₀: 8.93 eV, direct, at Γ. Other k-points, in another valley or along a flat band, lie so near an edge in energy that whether the gap is direct is too close to tell. Taken at face value, the valence band is 0.01 eV lower at the zone-boundary point k = (0.5, 0.5, 0) than at Γ. Here k is in the reciprocal axes of the conventional cell.", "Between the two edge states r²SCAN gives a gap of 6.28 eV, one step of GW from it gives 8.57 and evGW₀ gives 8.93.", "One step keeps only the share Z of the correction, 0.83 at the top and 0.88 at the bottom, and iterating the levels restores part of the rest.", "Convergence: the first step is our DFT code's, extrapolated in its k-mesh and basis, with a remainder that is fitted to higher cutoffs in small cells. What the cycles add to it is VASP's, on 8 k-points with the screening cut off at 100 eV. The numerical error is about ±0.09 eV, its largest part from the first step's extrapolations."], "on_the_method": {"caveats": ["The numerical error is about ±0.09 eV, its largest part from the first step's extrapolations."], "uncertainty_of_the_calculation": {"band gap": "0.09 eV"}}}, "run_times": {"this_calculation": ["Our DFT code, G₀W₀@r²SCAN quasiparticle energies with their ground state, 4 runs (20 atoms): from 10 s (4 k-points, 650 bands, 100 eV screening cutoff) to 33 s (16 k-points, 650 bands, 100 eV screening cutoff) on 4 vCPUs (AMD EPYC), summing to 89 s.", "Our DFT code, G₀W₀@r²SCAN quasiparticle energies with their ground state, 2 runs (20 atoms): 18 s (32 k-points, 650 bands, 100 eV screening cutoff) and 20 s (4 k-points, 2,551 bands, 260 eV screening cutoff) on 16 vCPUs (AMD EPYC).", "Our DFT code, r²SCAN single point with band energies (20 atoms, 54 k-points, bands at 4 k-points): 8 s on 4 vCPUs (AMD EPYC)."]}}